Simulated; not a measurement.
{"formula": "Co21Ga2B6", "space_group": "Fm-3m", "property": "Raman spectrum", "method": {"name": "harmonic modes at Γ, from force constants by displacements in r²SCAN", "program": "The DFT code, with our own scripts for the modes and their symmetries", "known_error": "In our tests on 8 metals, half of 23 measured Raman lines were met within 2.1%, but three were 13 to 15% off."}, "notes": ["Only a few kinds of bond are examined in naming a mode's motion, so it may also stretch others.", "The lines' areas aren't calculated.", "Scattering by magnons is left out.", "The k-points can move a metal's low modes far: in our tests a denser mesh raised one by half in one metal, and made a large imaginary one real in another.", "The remaining notes are on the crystal's structure and ground state.", "r²SCAN puts the magnetic metals Cr, Fe and Co too low in energy beside many of their compounds, so one that has been made can seem unstable, most of all where that element is among its competing phases.", "r²SCAN can give a metal moments that are too large, or that the real one lacks, and can choose the wrong order."], "caution": "Some of these results are doubtful; see the notes after them.", "values": {"lines_allowed_by_symmetry": 13, "strongest_line_cm-1": null, "strongest_line_percent_of_area": null, "strongest_line_efficiency_1e-9_per_cm_per_sr": null, "total_efficiency_1e-9_per_cm_per_sr": null, "lines": [{"frequency_cm-1": 90, "symmetry": "T2g", "kinetic_energy_and_motion": "Ga 58%, Co 42%"}, {"frequency_cm-1": 184, "symmetry": "T2g", "kinetic_energy_and_motion": "Co 97%"}, {"frequency_cm-1": 185, "symmetry": "Eg", "kinetic_energy_and_motion": "Co 91%"}, {"frequency_cm-1": 217, "symmetry": "A1g", "kinetic_energy_and_motion": "Co 92%"}, {"frequency_cm-1": 239, "symmetry": "T2g", "kinetic_energy_and_motion": "Co 79%, Ga 21%"}, {"frequency_cm-1": 260, "symmetry": "T2g", "kinetic_energy_and_motion": "Co 85%"}, {"frequency_cm-1": 262, "symmetry": "Eg", "kinetic_energy_and_motion": "Co 97%"}, {"frequency_cm-1": 275, "symmetry": "T2g", "kinetic_energy_and_motion": "Co 93%"}, {"frequency_cm-1": 283, "symmetry": "A1g", "kinetic_energy_and_motion": "Co 100%"}, {"frequency_cm-1": 309, "symmetry": "Eg", "kinetic_energy_and_motion": "Co 99%"}, {"frequency_cm-1": 484, "symmetry": "A1g", "kinetic_energy_and_motion": "B 92%; stretches Co–B"}, {"frequency_cm-1": 495, "symmetry": "Eg", "kinetic_energy_and_motion": "B 87%; stretches Co–B"}, {"frequency_cm-1": 530, "symmetry": "T2g", "kinetic_energy_and_motion": "B 96%; stretches Co–B"}], "optical_modes_by_where_symmetry_allows_them": {"Raman": "3A1g + 4Eg + 6T2g", "infrared": "8T1u", "neither Raman nor infrared": "A2g + 2A2u + 2Eu + 4T1g + 4T2u"}}, "structure": {"cell": {"a": 10.395}, "sites": [["Co", "4a", 0, 0, 0], ["Co", "32f", 0.3818, 0.3818, 0.3818], ["Co", "48h", 0, 0.1703, 0.1703], ["Ga", "8c", 0.25, 0.25, 0.25], ["B", "24e", 0.2779, 0, 0]], "relaxed_in": "r²SCAN", "starting_structure": "a calculated one from the Materials Project"}, "ground_state": {"method": "r²SCAN", "program": "dft", "energy_above_hull_meV_per_atom": 33, "magnetic_order": "ferromagnetic"}, "notes_on_the_results": {"notes": ["In r²SCAN the crystal has no gap, so any laser would be in resonance.", "A separate calculation of its harmonic spectrum, by frozen waves, found no imaginary mode at its own wavevectors."]}, "run_times": {"this_property": ["r²SCAN finite-difference Γ-point phonons with their ground state (29 atoms, 7×7×7 k-mesh, spin-polarised): 39 min on 16 vCPUs (AMD EPYC)."]}}